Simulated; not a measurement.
{"formula": "Y2V4Al3C3", "space_group": "C2/c", "property": "orbital make-up of the electronic states", "method": {"name": "r²SCAN, with Löwdin's projections of the states", "program": "our DFT code", "known_error": "In our tests on 61 crystals, our DFT code and VASP agreed within 0.05 eV on a centre and 1 point on a share nine times in ten, but another choice of orbitals often changes a share by 10 to 60% of itself, and typically moves a centre by 0.1 eV, or by 0.3 for an early metal's d and 0.7 for a metal's p."}, "notes": ["Our DFT code projects the states on free atoms' orbitals, made orthogonal by Löwdin's method, and our own script averages over energy, so counts and shares are approximate.", "A shell's centre is the mean energy of the middle 80% of its filled states, over all its element's atoms, and its marks are the means around their 10% and 90% points. Its count includes its share of the bonds, so a formally empty shell has one too.", "Energies are from the Fermi level, and states are counted down to −17 eV. A shell may have gaps between its marks, so its centre is a mean and needn't be a level. Weight in a distant band can pull a mark far out, and the centre too.", "Densities of states are of both spins, and are converged to about 5%, except beside narrow peaks and in dips. Those at the Fermi level are averaged over about 0.1 eV, so beside a steep edge they take in its tail.", "The rest of the states lies in shells that aren't named, such as most elements' outer s, or in no orbital, as between the atoms. Most metals' empty p shells aren't projected on, so their neighbours' counts and shares take in part of that weight.", "The d shell of Y is wide enough to take in part of the neighbours' states, so its weight in the filled states and at the Fermi level can be too high."], "values": {"filled_shells": {"Y 4d": {"electrons_per_atom": 2.2, "centre_eV": null, "lower_mark_eV": null, "upper_mark_eV": -0.5}, "V 3d": {"electrons_per_atom": 3.8, "centre_eV": -2.32, "lower_mark_eV": -5.7, "upper_mark_eV": -0.4}, "Al 3p": {"electrons_per_atom": 2.4, "centre_eV": -2.95, "lower_mark_eV": null, "upper_mark_eV": -1.0}, "C 2p": {"electrons_per_atom": 3.3, "centre_eV": -3.77, "lower_mark_eV": -5.0, "upper_mark_eV": -2.5}}, "states_at_the_fermi_level_per_eV_per_atom": 0.65, "mean_states_per_eV_per_atom_in_ranges_from_the_fermi_level": {"−1.5 to 0 eV": 0.56, "−0.3 to 0 eV": 0.49, "0 to 0.3 eV": 0.7, "0 to 1.5 eV": 0.62}, "shares_at_the_fermi_level_percent": {"V 3d": 66, "Y 4d": 17, "Al 3p": 7, "C 2p": 3, "the rest": 7}, "states_at_the_fermi_level_per_eV_per_atom_of_its_element": {"Y 4d": 0.66, "V 3d": 1.3, "Al 3p": 0.19, "C 2p": 0.073}}, "structure": {"cell": {"a": 9.387, "b": 5.411, "c": 13.826, "beta": 103.12}, "sites": [["Y", "8f", 0.0393, 0.0789, 0.8822], ["V", "8f", 0.108, 0.4027, 0.0716], ["V", "8f", 0.2329, 0.4244, 0.4285], ["Al", "4e", 0, 0.4223, 0.25], ["Al", "8f", 0.2486, 0.1642, 0.2513], ["C", "4c", 0.25, 0.25, 0], ["C", "8f", 0.0897, 0.2694, 0.5]], "relaxed_in": "r²SCAN", "starting_structure": "a calculated one from the Open Quantum Materials Database"}, "ground_state": {"method": "r²SCAN", "program": "our DFT code", "energy_above_hull_meV_per_atom": 1, "magnetic_order": "none"}, "notes_on_the_results": {"notes": ["Part of Y 4d lies far down, among the s bands, which pull its lower mark down to −8.3 eV, and can pull its centre too, which comes out at −2.77 eV, so neither is given as a value.", "Part of Al 3p lies far down, among the s bands, which pull its lower mark down to −6.7 eV, so that isn't given as a value.", "Within 1.5 eV of the Fermi level the density of states, per eV and atom and averaged over about 0.1 eV, is highest (0.90) at −1.15 eV. It stays above half of that from −2.08 to −0.83 eV, which reaches beyond those 1.5 eV. Within 1.5 eV of the Fermi level it is lowest (0.39) at −0.75 eV."]}, "run_times": {"this_property": ["Our DFT code, r²SCAN single point with density of states (24 atoms, 8×8×8 k-mesh, 15×15×15 k-mesh for the density of states): 4.4 min on 16 vCPUs (AMD EPYC)."]}}